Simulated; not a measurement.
{"material": "P6/mmm LaZn₅(0001) on P6₃/mmc Ti₂GaC(0001)", "family": "joints between two conductors", "design": {"substrate": "Ti2GaC", "film": "LaZn5", "fit": 1}, "method": "One abrupt interface between two stoichiometric slabs in vacuum, at 0 K, with the film strained to the substrate. Indices are on the axes of each space group's standard setting. Each crystal was relaxed beforehand in r²SCAN+rVV10 in VASP. The learned potential PET-MAD ranked its faces and endings, and with D3 chose the arrangement, and but for magnetic metals and some other magnets set the film's thinning and inner displacements and each slab's far face, which DFT holds as they are. r²SCAN+rVV10 in our DFT code (PAW, 480 eV, dipole correction) relaxed up to 6 Å on each side of the interface, and the same atoms of each slab alone, for up to three pairs of endings. The values are those of the pair with the highest work of separation less the cost of its two cuts, which is the potential's less what the bare slabs gain in DFT.", "check_against_measurements": {"summary": "The works were compared with published values for 30 pairs. The 6 pairs of solid elements, whose values rest on estimated surface energies, were 0.27 J/m² off (root mean square), but the 24 of a metal on a carbide, nitride or boride, mostly measured as liquid drops and then raised by 28% (the median by which the solid metals' calculated surface energies exceed their liquids' measured surface tensions), were 1.3 J/m² too high on average, and their differences hardly beat predicting none (1.15 against 1.26 J/m²). The work functions of 41 faces, nearly all of elements, were 0.31 eV off, and 0.11 eV too low on average. Works between other compounds, and the distance, are unchecked. About a fifth of the library was added after this comparison: most of its magnets, ordered alloys and semimetals, every crystal of over 24 atoms, and those with Pr, Nd or a noble gas.", "properties": {"work of separation": {"bar": "missed, with an error in a change of 1.18 J/m², against a bar of 0.45 and 1.44 for predicting no change", "least_change_taken_as_resolved": "1.45 J/m²"}, "contact potential": {"bar": "missed, with an error in a change of 0.41 eV, against a bar of 0.30 and 0.82 for predicting no change", "least_change_taken_as_resolved": "0.45 eV"}}}, "warnings": ["Nothing tests how far the two crystals would react in time, or whether this interface could be grown. Other faces, endings or oxygen contents can give very different values."], "substrate": {"formula": "Ti2GaC", "space_group": "P6_3/mmc", "lattice_lengths_A": [3.064, 3.064, 13.316], "face": "(0001)", "cells_in_the_ending": 1, "outer_planes_before_relaxing": "Ti, C at 1.1 Å, Ti at 2.3 Å", "on_the_relaxed_bare_face": "each element's outermost atom lies at a depth of 0.0 Å for Ti, 1.1 Å for C and 4.5 Å for Ga", "bare_work_function_eV": 4.83}, "film": {"formula": "LaZn5", "space_group": "P6/mmm", "lattice_lengths_A": [5.41, 5.41, 4.183], "face": "(0001)", "cells_in_the_ending": 1, "outer_planes_before_relaxing": "Zn₃, LaZn₂ at 2.1 Å", "on_the_relaxed_bare_face": "each element's outermost atom lies at a depth of 0.0 Å for Zn and 2.2 Å for La", "note": "The lattice lengths are the unstrained crystal's, and the bare levels the strained film's.", "bare_work_function_eV": 4.81}, "fit": "1 cell of LaZn₅(0001) on 3 of Ti₂GaC(0001), with [2-1-10] along [1-100], in 24.4 Å² and 42 atoms; the film is strained by −1.9% and −1.9% in the plane and +1.7% along its normal", "values": {"work_of_separation_J_per_m2": 4.23, "shortest_distance_across_A": 2.69, "contact_potential_eV": -0.03}, "standard_errors": {}, "definitions": {"work_of_separation_J_per_m2": "The energy to part the interface into two relaxed slabs, with the film still strained.", "shortest_distance_across_A": "The shortest distance between an atom of the substrate and one of the film.", "contact_potential_eV": "The film's work function less the substrate's, on the bare faces that join."}, "search": ["the learned potential PET-MAD, with D3's dispersion, relaxed 32 placings of 4 pairs of endings, and has a work of separation of 4.38 J/m² for this one", "Ti₂GaC ends, before relaxing and in one cell of its face, in Ti, C at 1.1 Å, Ti at 2.3 Å", "LaZn₅ ends, before relaxing and in one cell of its face, in Zn₃, LaZn₂ at 2.1 Å"], "other_endings": ["in the same DFT with LaZn₅ ending in LaZn₂, Zn₃ at 2.1 Å, which ranks 1.00 J/m² behind: contact potential −1.08 eV and work of separation 3.22 J/m², with a bare work function of 3.76 eV for LaZn₅ and Zn–Ti nearest across (its joined cell's furthest atom, of La, moved 0.35 Å)"], "bonding": "shortest distance across 2.69 Å (Zn–Ti, the film's atom first); contacts within 1.17 times their covalent radii and 0.7 Å of both atoms' shortest: Zn–Ti 24.6 per nm² at 2.69–2.71 Å", "structure": {"cell_A": [[0.0, 5.308, 0.0], [-4.597, -2.654, 0.0], [0.0, 0.0, 38.4]], "symbols": "Ga Ti C Ti Ga Ti C Ti Ga Ti C Ti Ga Ti C Ti Ga Ti C Ti Ga Ti C Ti La Zn Zn Zn Zn Zn La Zn Zn Zn Zn Zn La Zn Zn Zn Zn Zn", "substrate_atoms": 24, "positions_from_the_learned_potential_A": [[-3.06, 1.77, 7.31], [-1.53, 0.88, 9.43], [-3.07, -0.0, 10.59], [-3.07, 1.77, 11.73], [-1.53, 0.88, 13.89], [-3.07, 1.77, 16.06], [-3.08, 0.01, 17.19], [-1.53, 0.89, 18.27], [-4.6, -0.89, 7.31], [-3.07, -1.77, 9.43], [-0.0, -0.0, 10.59], [-0.0, 1.77, 11.73], [-3.06, -1.77, 13.89], [-4.6, -0.87, 16.05], [-4.59, 2.64, 17.19], [-3.06, -1.77, 18.27], [-1.53, 4.42, 7.31], [-0.0, 3.54, 9.43], [-1.53, 2.65, 10.59], [-1.53, -0.88, 11.73], [0.0, 3.54, 13.89], [-1.52, 4.42, 16.05], [-1.52, 2.66, 17.19], [-4.6, 0.89, 18.44], [-4.59, 0.9, 31.09], [-3.06, -1.76, 31.08], [-1.52, 0.9, 31.07], [-0.0, 0.89, 28.95], [-2.3, -0.43, 28.95], [-2.3, 2.23, 28.95], [-4.6, 0.9, 26.81], [-3.06, -1.76, 26.82], [-1.53, 0.9, 26.82], [-4.6, -1.76, 24.7], [-2.3, -0.43, 24.7], [-2.3, 2.22, 24.7], [-4.6, 0.9, 22.58], [-3.06, -1.76, 22.61], [-1.53, 0.89, 22.61], [-4.59, -1.73, 20.5], [-2.27, -0.45, 20.5], [-2.32, 2.2, 20.5]], "relaxed_positions_A": [[-3.06, 1.77, 7.31], [-1.53, 0.88, 9.43], [-3.07, -0.0, 10.59], [-3.07, 1.77, 11.73], [-1.53, 0.88, 13.89], [-3.07, 1.77, 16.06], [-3.08, 0.01, 17.2], [-1.53, 0.88, 18.3], [-4.6, -0.89, 7.31], [-3.07, -1.77, 9.43], [-0.0, -0.0, 10.59], [-0.0, 1.77, 11.73], [-3.06, -1.77, 13.89], [-4.6, -0.88, 16.06], [-4.6, 2.64, 17.2], [-3.06, -1.77, 18.3], [-1.53, 4.42, 7.31], [-0.0, 3.54, 9.43], [-1.53, 2.65, 10.59], [-1.53, -0.88, 11.73], [0.0, 3.54, 13.89], [-1.52, 4.42, 16.06], [-1.52, 2.66, 17.2], [-4.59, 0.88, 18.44], [-4.59, 0.89, 31.17], [-3.06, -1.76, 31.16], [-1.52, 0.89, 31.15], [0.0, 0.89, 29.03], [-2.3, -0.43, 29.03], [-2.3, 2.22, 29.03], [-4.59, 0.89, 26.89], [-3.06, -1.77, 26.89], [-1.53, 0.89, 26.89], [-4.6, -1.76, 24.76], [-2.3, -0.44, 24.76], [-2.3, 2.22, 24.76], [-4.6, 0.89, 22.69], [-3.06, -1.76, 22.63], [-1.53, 0.89, 22.63], [-4.6, -1.71, 20.52], [-2.26, -0.46, 20.52], [-2.34, 2.19, 20.52]], "largest_force_eV_per_A": 0.027}, "run_times": ["structure search with the learned potential PET-MAD and D3 (42 atoms): 134 s on 16 vCPUs (AMD EPYC).", "r²SCAN+rVV10 relaxation of a slab in our DFT code, 5 runs (18 to 42 atoms): 36 to 124 s each on 16 vCPUs (AMD EPYC, Intel Xeon).", "r²SCAN+rVV10 single point of a slab in our DFT code, 5 runs (18 to 42 atoms): 23 to 116 s each on 16 vCPUs (AMD EPYC, Intel Xeon)."]}